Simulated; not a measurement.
{"formula": "GeO2", "space_group": "P4_12_12", "property": "point defect", "of": {"defect": "Ga on Ge's site"}, "method": {"name": "r²SCAN supercell at one k-point, searched from several starting structures in PBEsol, relaxed in VASP, given its energies by single points in our DFT code, corrected for its size, and set against HSE06's band edges", "program": "VASP 6.6.1 for the supercells' structures, with our DFT code for their energies, our DFT code for the band edges and the permittivity, and pydefect 0.10.1 for the correction", "known_error": "Twenty-four acceptors' levels were 0.26 eV from measured ones on average, and mostly too deep, and localised holes were up to 0.8 eV too deep; formation energies were 0.5 eV off for Schottky and Frenkel pairs, nearly all in halides, and a like calculation of neutral oxygen vacancies was 0.8 eV off. All those tests but the oxygen vacancies' had VASP's energies for the supercells, and not our DFT code's. The cells weren't relaxed again in our DFT code, which would usually change the energies only slightly. A capture's relaxation and emission peak are more sensitive to that."}, "notes": ["Charges from +3 to −1 were calculated, in a supercell of 48 atoms whose images lie 10.0 Å apart. There, at one mean-value k-point, away from Γ, VASP relaxed 20 defect structures with PBEsol, and then, with r²SCAN, the best at each charge that the defect held. A relaxation stops, often at its first step in the second functional, once it is predicted to gain under 4 meV more in the first or 8 meV in the second, and that gain is counted. One that runs out of steps may have up to 50 meV left. The size correction (after Kumagai and Oba) uses a static permittivity of 4.7 to 5.7 by axis.", "The remaining notes are on the crystal's structure and ground state.", "The gap in r²SCAN is typically 20 to 30% too narrow, by our tests."], "caution": "Some of these results are doubtful; see the notes after them.", "values": {"host_band_gap_eV": 5.45, "stable_charges": null, "transition_levels": [{"charges": "+2/+1", "above_valence_band_eV": null, "below_conduction_band_eV": null}, {"charges": "+1/0", "above_valence_band_eV": null, "below_conduction_band_eV": null}, {"charges": "0/-1", "above_valence_band_eV": 2.37, "below_conduction_band_eV": 3.08, "kind": "hole localised at the defect"}], "formation_energy_with_fermi_level_at_valence_band_top_eV": {"+2": null, "+1": null, "0": 2.18, "-1": 4.55}, "formation_energy_with_fermi_level_in_mid_gap_eV": 1.83, "growth_for_these_energies": {"favours_the_defect": "most", "chemical_potentials_from_elements_at_0_K_eV": {"Ga": -3.62, "Ge": -3.04}, "in_equilibrium_with": ["O₂ gas at 1000 K and 1 bar", "solid Ga₄GeO₈ from the Materials Project"]}, "unpaired_electrons": {"+2": null, "+1": 0, "0": 1, "-1": 0}, "capture_of_a_carrier": {"charge_before": 0, "captures": "electron", "zero_phonon_line_eV": 3.08, "relaxation_energy_eV": 1.24, "mean_phonon_energy_meV": 57, "huang_rhys_factor": 21.6, "classical_barrier_to_nonradiative_capture_eV": 0.69, "emission_peak_if_radiative_eV": 1.84, "emission_width_at_300_K_eV": 0.7}}, "structure": {"cell": {"a": 4.98, "c": 7.11}, "sites": [["Ge", "4a", 0.1742, 0.1742, 0], ["O", "8b", 0.1671, 0.7742, 0.4573]], "relaxed_in": "r²SCAN", "starting_structure": "a calculated one from the Materials Project"}, "ground_state": {"method": "r²SCAN", "program": "our DFT code", "energy_above_hull_meV_per_atom": 72, "magnetic_order": "none"}, "notes_on_the_results": {"notes": ["Aligned by the mean electrostatic potential, HSE06's valence-band top lies 0.86 eV below r²SCAN's, and its conduction-band bottom 0.37 eV above r²SCAN's, whose gap is 4.21 eV with the supercell's settings. Unless it is said below, a deep level stays put while those edges move, so its depth changes by that edge's shift.", "The formation energies and levels are from single points in our DFT code with r²SCAN, at the same k-point, on the structures that VASP relaxed: the perfect cell's and the defect's at charges of +3, +2, +1, 0 and −1, and also as the trapped hole distorts it. The elements' energies are our DFT code's too, as the chemical potentials are. The structures, the spins, the orbitals that decide which states count and the relaxation that follows a capture are VASP's. So are r²SCAN's own gap and band edges above, and the energy by which the perfect crystal traps a carrier, which therefore compares only roughly with the energies here.", "At the level (0/−1) the hole is localised on a single O (one with 1 Ga and 1 Ge neighbours). Its energy is taken from the orbital that it empties, in the distorted cell with that orbital filled, since r²SCAN would spread it out, and moves with the valence-band top from r²SCAN to HSE06.", "At a charge of −1, it has 4 O at 1.84 Å, where Ge had 4 O at 1.75 Å. At a charge of +2, with one unpaired electron and 96% of the atoms' spin on two O, it has 4 O at 1.77 to 2.05 Å, where Ge had 4 O at 1.75 Å (of which 1 O is now 2.76 Å away), and lies 1.1 Å off the site, and one O atom has moved 1.2 Å off its site, and two O have formed a bond of 1.35 Å. At a charge of 0 the defect has the localised hole. 86% of its orbital is on one O. The O's bond to Ge, of 1.73 Å, lengthens by 0.12 Å, and its bond to Ga, of 1.84 Å, lengthens by 0.14 Å.", "At a charge of +1 it or the atoms near it can rearrange, but the best such structure that was found misses being stable by 0.71 eV where it comes nearest: it has 4 O at 1.74 to 2.00 Å, where Ge had 4 O at 1.75 Å, and lies 0.6 Å off the site, and one O atom has moved 1.5 Å off its site, and two O have formed a bond of 1.54 Å.", "At a charge of 0 the defect can capture an electron from the conduction-band bottom, which frees 3.08 eV. The atoms then move, by 2.7 amu^½ Å in mass-weighted distance, and give 1.24 eV to phonons, so the emission peaks at 1.84 eV. Of that relaxation, 0.37 eV is the correction for the cell's size, mostly for the ions' polarisation beyond it. The motion and its forces are only those within the cell. By the forces that set off that motion, the phonons' mean energy is 57 meV, and so the Huang–Rhys factor is 22. That makes the band 0.63 eV wide at half its height in the cold, and 0.70 eV at 300 K. The two states' parabolas cross 0.69 eV up, which is the classical barrier to capture without light. Any error in HSE06's gap passes into these energies. Stiff modes rule the phonons' mean energy, so the Huang–Rhys factor is a lower bound. In our tests in GaN, this method's emission peaks were 0.15 to 0.9 eV too low.", "Where this defect's charge is +2, an atom has left its site, or a carrier lies some way off, so the defect has no clear centre. The size correction's point charge is then put at whichever of several places, among the defect's parts, makes the correction largest. One point charge describes so extended a defect only roughly, so that energy and its levels are less sure.", "The closed shell at a charge of +1 came out unstable beside a stable open one, from whose structure it wasn't started. So a lower form or spin of it may have been missed, and its energy and levels aren't settled. By this method a hole also traps itself in the perfect crystal, by 0.70 eV, so no more than the rest of its depth binds it to the defect.", "These numbers aren't settled, and are only for information. With the Fermi level at the valence-band top, the formation energy came out at 2.71 eV at a charge of +1.", "O₂ is taken as no richer than at 1000 K and 1 bar, and all else is at 0 K. With the Fermi level less than 0.90 eV below the conduction-band bottom its energy is below zero, so it would form until it had pushed the Fermi level back.", "The size correction reaches 1.8 eV, so the energy at a charge of +2 is less sure. No charge more negative than −1 was calculated, so any level at which this Ga takes electrons into its own s shell is missing. Only the nearest neighbours are listed, so longer bonds may be left out. HSE06 often makes so wide a gap too narrow, by a few tenths of an eV or, in the widest, by over 2 eV, so levels may lie further from one edge or both than is given, and one just inside the true gap may be missed. The edges' error also passes into the formation energies of charged states, and of those with a shallow or localised carrier.", "With two or more holes, this defect may have a lower structure than the search found, since two O atoms can then bond, and not every pair was tried. So the values that this is likeliest to change aren't given, and the others are for the structures that were found.", "At one or more charges, the potentials at the distant atoms, on which the correction for the supercell's size is aligned, disagree among themselves. So that correction is unusually uncertain there, and the values that it's likeliest to spoil aren't given.", "The remaining notes are on the crystal's structure and ground state.", "The crystal lies 72 meV per atom above another structure of this formula, one from the Materials Project in space group P4_2/mnm."]}, "run_times": {"this_property": ["Our DFT code, r²SCAN single point (12 atoms, 64 k-points): 4 s on 4 vCPUs (AMD EPYC 9R45).", "Our DFT code, HSE06 single point (12 atoms, 32 k-points): 11 s on 16 vCPUs (AMD EPYC).", "Our DFT code, r²SCAN single point with band energies (12 atoms, 108 k-points, bands at 4 k-points): 6 s on 4 vCPUs (Intel Xeon 6975P-C).", "Our DFT code, r²SCAN DFPT Γ-point phonons, permittivity and Born charges with their ground state (12 atoms, 64 k-points, further k-points of its own for the field's response): 24 s on 16 vCPUs (AMD EPYC).", "pydefect, finite-size charge corrections, 31 runs: 2 to 5 s each on 4 vCPUs, summing to 79 s.", "Our DFT code, r²SCAN single point, 7 runs (48 atoms, 1 k-point): from 13 s to 49 s (spin-polarised) on 4 vCPUs (Intel Xeon), summing to 3.4 min.", "Our DFT code, r²SCAN single point with band energies (12 atoms, 108 k-points, bands at 14 k-points): 12 s on 4 vCPUs (Intel Xeon).", "Its runs, timed or not, include those on the perfect crystal, and any on an element, but not those behind its hull of competing phases."]}}